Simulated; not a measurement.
{"formula": "Zn2VO4", "space_group": "C2/m", "property": "refractive index and optical absorption", "method": {"name": "r²SCAN+U by independent particles, moved to HSE06's gap, without excitons, local fields, phonons or spin–orbit coupling", "program": "dft", "known_error": "We have no test on magnets, and in our tests on 54 other crystals with direct gaps over 1.2 eV, it missed the refractive index measured below the gap by 3% on average."}, "notes": ["The onsets share the error of HSE06's gap. In our tests on seven magnetic oxides of Ti or V, HSE06's gap was 0.9 to 2.2 eV wider than the measured one.", "Coordinates of k are in the reciprocal axes of the conventional cell.", "The remaining notes are on the crystal's structure and ground state.", "r²SCAN+U can choose the wrong magnetic order, or give one to a crystal that really has none.", "A U can give moments to a compound with one d electron that really has none, as it does the metal SrVO₃, and VO₂, whose ions really pair."], "caution": "Some of these results are doubtful; see the notes after them.", "structure": {"cell": {"a": 10.351, "b": 3.064, "c": 5.082, "beta": 114.78}, "sites": [["Zn", "4i", 0.3168, 0, 0.3391], ["V", "2a", 0, 0, 0], ["O", "4i", 0.1265, 0, 0.3917], ["O", "4i", 0.3902, 0, 0.0557]], "relaxed_in": "r²SCAN+U (U = 1 eV on V)", "starting_structure": "a calculated one from the Alexandria database"}, "values": {"refractive_index_at_long_wavelengths": 2.22, "electronic_permittivity": 4.94, "refractive_index_at_589_nm": 2.32, "refractive_index_at_589_nm_by_polarisation": {"at 15° from a": 2.18, "along b": 2.29, "at 40° from c": 2.47}, "birefringence_at_long_wavelengths": 0.249, "birefringence_at_589_nm": 0.298, "abbe_number": 16, "onset_of_direct_absorption_at_1_per_μm_eV": 2.95, "onset_above_band_gap_eV": 0.11, "onset_of_direct_absorption_at_10_per_μm_eV": 4.06, "direct_absorption_at_589_nm_per_μm": 0, "efficiency_of_an_ideal_solar_cell_0.5_μm_thick_by_direct_absorption_percent": 4.5}, "ground_state": {"method": "r²SCAN+U", "program": "dft", "energy_above_hull_meV_per_atom": 73, "magnetic_order": "ferromagnetic"}, "notes_on_the_results": {"notes": ["Every transition is moved up by 1.60 eV, which makes the least direct gap 2.92 eV, as in HSE06. The band gap in HSE06 is 2.84 eV, and without phonons nothing is absorbed between the two.", "The transition across r²SCAN+U's least direct gap, at a point near k = (0.99, 0.24, −0.34), is weak: its Kane energy 2|p|²/m is 0.03 eV, as a mean over polarisations. No transition at that point up to 3.0 eV higher has a mean Kane energy of 1 eV.", "Some polarisation reaches 1 per μm at 2.92 eV, and at 3.05 eV all of them do, a spread of 0.13 eV. The first polarisation lies at 57° from a and the last at 7° from a, 64° apart.", "Up to 10 eV, the mean ε₂, smoothed, has peaks of 0.39 at 3.4 eV, 5.4 at 5.3 eV and 5.3 at 7.3 eV.", "Sunlight (AM1.5G) offers 2.8 mA/cm² above the band gap of 2.84 eV, of which a film 500 nm thick on a mirror, with no reflection at its front, absorbs 1.9 by direct transitions. With only the radiative loss of a perfect absorber with that gap, a film's efficiency would be 4.5%. That is as uncertain as the absorption near the edge.", "The shift exceeds the gap that it corrects, so the strength of the absorption near the edge is uncertain. Where that absorption is strong, the index is uncertain too, even at long wavelengths. In a magnet one shift for all transitions is crude, and those within an ion's own shell, which colour many such crystals, are missing.", "The remaining notes are on the crystal's structure and ground state.", "The crystal's relaxation moved far from the starting structure.", "Another structure of this formula, one from the Materials Project in space group Imma, lies 52 meV per atom below the crystal."]}, "run_times": {"this_property": ["HSE06 single point with band energies (7 atoms, 108 k-points, bands at 8 k-points, spin-polarised): 20 s on 16 vCPUs (AMD EPYC).", "r²SCAN+U single point with independent-particle optics, 2 runs (7 atoms, 576 k-points, spin-polarised): 60 s (1 k-point for the optics, 15 empty bands) and 9.7 min (24 empty bands) on 4 vCPUs (AMD EPYC).", "Together these used 48 vCPU-minutes."]}}